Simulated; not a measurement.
{"formula": "LaAuZnP2", "space_group": "P3m1", "property": "infrared spectrum", "method": {"name": "r²SCAN, from the harmonic vibrations at Γ and the Born charges", "program": "dft", "known_error": "In our tests of r²SCAN on 200 measured infrared and Raman lines of 41 crystals, half of the frequencies were within 1.6% and nine in ten within 7%, soft ones worst, but no intensity was compared with a measurement."}, "notes": ["By symmetry, the optical modes are 4A1 + 4E, seen in both Raman and infrared spectra.", "Only a few kinds of bond are examined in naming a mode's motion, so it may also stretch others.", "The lines are at their harmonic, transverse frequencies. Stability away from Γ wasn't calculated. Intensities are areas, averaged over directions and for a mole of the formula as it's written. A relative one has the largest as 100. Brackets give the direction of the field that is absorbed. Only the main shares of the kinetic energy are given.", "The remaining notes are on the crystal's structure and ground state.", "The ground state's two gaps alone don't show whether spin–orbit coupling has inverted the bands."], "caution": "Some of these results are doubtful; see the notes after them.", "values": {"infrared_active_lines": 8, "strongest_line_cm-1": null}, "structure": {"cell": {"a": 4.189, "c": 6.857}, "sites": [["La", "1a", 0, 0, 0], ["Au", "1b", "1/3", "2/3", 0.3318], ["Zn", "1c", "2/3", "1/3", 0.6159], ["P", "1b", "1/3", "2/3", 0.7302], ["P", "1c", "2/3", "1/3", 0.2534]], "relaxed_in": "r²SCAN", "starting_structure": "a calculated one, made by putting other elements into a structure from the Materials Project or the Crystallography Open Database and relaxing it with the learned potential PET-OMat"}, "ground_state": {"method": "r²SCAN", "program": "dft", "energy_above_hull_meV_per_atom": 36, "magnetic_order": "none"}, "notes_on_the_results": {"notes": ["In r²SCAN the gap is only 0.09 eV, under our limit of 0.1 eV, below which the response to a field may not be converged. So the spectrum's numbers are only as calculated, and none but the number of lines counts as a value.", "The Born charges, as means over directions and each element's atoms, are 4.29 for La, 0.82 for Au, 2.40 for Zn and −3.76 for P. A line's dipole needn't follow from the mean Born charges, since their principal values run from 0.34 to 1.06 for Au.", "Spin–orbit coupling may invert the bands, and these values, which leave it out, could then be far off.", "The remaining notes are on the crystal's structure and ground state.", "In r²SCAN, a gap as narrow as this crystal's is often half the real one, or less."]}, "run_times": {"this_property": ["r²SCAN DFPT Γ-point phonons, permittivity and Born charges with their ground state (5 atoms, 450 k-points, 3,267-point k-mesh for the density and further k-points of its own for the field's response): 3.8 min on 16 vCPUs (AMD EPYC)."]}}